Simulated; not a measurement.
{"formula": "ZrNb2Ga4", "space_group": "I4/mmm", "property": "electric field gradients and quadrupole couplings", "method": {"name": "r²SCAN", "program": "dft", "known_error": "In our tests on 74 crystals, 83 quadrupole couplings of various elements lay typically 10% from the measured ones, and within 25% four times in five, though small ones can be far off."}, "notes": ["The gradients are for atoms at rest. Vzz is the tensor's principal value of largest size. A coupling is the size of eQVzz/h, for the isotope's tabulated quadrupole moment Q (Stone, IAEA, INDC(NDS)-0833, 2021)."], "caution": "Some of these results are doubtful; see the notes after them.", "values": {"sites": {"Zr": {"Vzz_1e21_V_per_m2": 7.94, "asymmetry": 0.0, "isotope": "91Zr", "quadrupole_coupling_size_MHz": 33.8, "highest_NQR_line_MHz": 10.1}, "Nb": {"Vzz_1e21_V_per_m2": -8.88, "asymmetry": 0.0, "isotope": "93Nb", "quadrupole_coupling_size_MHz": 68.7, "highest_NQR_line_MHz": 11.4}, "Ga": {"Vzz_1e21_V_per_m2": -8.25, "asymmetry": 0.24, "Vzz_axis": "at right angles to c", "isotope": "69Ga", "quadrupole_coupling_size_MHz": 34.1, "highest_NQR_line_MHz": 17.2}}}, "structure": {"cell": {"a": 6.579, "c": 5.52}, "sites": [["Zr", "2a", 0, 0, 0], ["Nb", "4d", 0, 0.5, 0.25], ["Ga", "8h", 0.3041, 0.3041, 0]], "relaxed_in": "r²SCAN", "starting_structure": "a calculated one from the Alexandria database"}, "ground_state": {"method": "r²SCAN", "program": "dft", "energy_above_hull_meV_per_atom": 10, "magnetic_order": "none"}, "notes_on_the_results": {"notes": ["By Löwdin's projections, Ga's p orbital along the axis of Vzz holds 0.85 electrons, and the two across it 0.73 each on average. These counts move charge from anions to cations, so they compare only between sites with like neighbours, and to about 0.03 electron. In our tests an imbalance of under 0.2 electron followed the gradient poorly.", "At Zr and Nb, a coarser mesh of k-points may change the gradient by up to a quarter, or by 0.04 × 10²¹ V/m² where it is small."]}, "run_times": {"this_property": ["r²SCAN single point with electric field gradients (7 atoms, 15×15×15 k-mesh): 11 s on 16 vCPUs (AMD EPYC).", "r²SCAN single point with electric field gradients (7 atoms, 1,536 k-points): 17 s on 4 vCPUs (AMD EPYC).", "r²SCAN single point (7 atoms, 9×9×9 k-mesh): 16 s on 4 vCPUs (AMD EPYC).", "Together these used 5.1 vCPU-minutes."]}}